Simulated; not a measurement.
{"formula": "BaCa2In6O12", "space_group": "P-6", "property": "Seebeck coefficient against doping and temperature", "of": {"carriers": "holes"}, "method": {"name": "Boltzmann equation at a constant relaxation time, on r²SCAN's bands with spin–orbit coupling", "program": "The DFT code and BoltzTraP2 26.3.1", "known_error": "In our only tests with gaps over 1 eV in r²SCAN, on three oxides and TiCoSb, whose gaps reach 2.2 eV, it fell short of all 14 measured coefficients, typically by a third. Our checks add no k-points between the lines that a note describes, so a value can occasionally be off by several times what they show, above all where many bands cross near an edge, as in a supercell."}, "notes": ["Each mass is that of one parabolic band with as many holes and the same conductivity or Seebeck coefficient.", "The values without an axis are for grains of all orientations side by side.", "While one sign of carrier conducts, the coefficient depends on how the relaxation time changes with energy, and not on its length. The second set of values has scattering in proportion to the density of states, which in doped crystals missed measurements by more, nearly always falling short, and sometimes had the wrong sign.", "Doping only moves the Fermi level in the static crystal's bands, which is crude at 10²¹ per cm³. Phonon drag and polarons are left out, and whether the crystal can be so doped or so heated isn't calculated.", "The remaining notes are on the crystal's structure and ground state.", "The gap in r²SCAN is typically 20 to 30% too narrow, by our tests."], "caution": "Some of these results are doubtful; see the notes after them.", "values": {"net_doping_per_cm3": [1e+18, 1e+19, 1e+20, 1e+21], "seebeck_coefficient_microvolt_per_K": {"300 K": [768, 569, 371, 176], "600 K": [842, 643, 445, 249], "900 K": [892, 694, 495, 299]}, "seebeck_coefficient_with_scattering_by_density_of_states_microvolt_per_K": {"300 K": [725, 527, 329, 139], "600 K": [805, 607, 409, 213], "900 K": [861, 663, 465, 269]}, "seebeck_coefficient_by_axis_microvolt_per_K": {"a": {"300 K": [776, 577, 379, 184], "600 K": [843, 644, 446, 249], "900 K": [884, 685, 487, 289]}, "c": {"300 K": [750, 552, 354, 156], "600 K": [839, 640, 442, 249], "900 K": [912, 713, 515, 321]}}, "conductivity_over_relaxation_time_1e18_per_ohm_m_s": {"300 K": [0.0055, 0.055, 0.54, 4.8], "600 K": [0.0032, 0.032, 0.31, 2.9], "900 K": [0.0023, 0.023, 0.23, 2.2]}, "conductivity_over_relaxation_time_by_axis_1e18_per_ohm_m_s": {"a": {"300 K": [0.0056, 0.056, 0.56, 5.1], "600 K": [0.0034, 0.034, 0.34, 3.2], "900 K": [0.0024, 0.024, 0.24, 2.3]}, "c": {"300 K": [0.0052, 0.052, 0.51, 4.4], "600 K": [0.0027, 0.027, 0.27, 2.4], "900 K": [0.002, 0.02, 0.2, 1.9]}}, "fermi_level_below_the_valence_band_top_eV": {"300 K": [-0.18, -0.12, -0.06, 0.01], "600 K": [-0.41, -0.29, -0.18, -0.05], "900 K": [-0.67, -0.49, -0.31, -0.13]}, "conductivity_mass_in_electron_masses": {"300 K": [5.1, 5.1, 5.2, 5.8], "600 K": [8.9, 8.9, 9.0, 9.6], "900 K": [12, 12, 12, 13]}, "seebeck_mass_in_electron_masses": {"300 K": [8.4, 8.4, 8.3, 7.7], "600 K": [7.4, 7.4, 7.4, 7.2], "900 K": [7.3, 7.3, 7.3, 7.2]}, "highest_power_factor_over_relaxation_time_1e10_W_per_m_K2_s": {"300 K": 15, "600 K": 18, "900 K": 19}, "doping_at_that_power_factor_per_cm3": {"300 K": 9e+20, "600 K": 1e+21, "900 K": 1e+21}, "seebeck_coefficient_at_that_power_factor_microvolt_per_K": {"300 K": 188, "600 K": 249, "900 K": 299}, "gap_of_these_bands_eV": 2.75}, "structure": {"cell": {"a": 9.907, "c": 3.249}, "sites": [["Ba", "1a", 0, 0, 0], ["Ca", "1c", "1/3", "2/3", 0], ["Ca", "1f", "2/3", "1/3", 0.5], ["In", "3j", 0.005, 0.3531, 0], ["In", "3k", 0.3525, 0.3482, 0.5], ["O", "3j", 0.1126, 0.8019, 0], ["O", "3j", 0.5316, 0.3975, 0], ["O", "3k", 0.1304, 0.5285, 0.5], ["O", "3k", 0.2859, 0.1017, 0.5]], "relaxed_in": "r²SCAN", "starting_structure": "a calculated one from the Materials Project"}, "ground_state": {"method": "r²SCAN", "program": "dft", "energy_above_hull_meV_per_atom": 0, "magnetic_order": "none"}, "notes_on_the_results": {"notes": ["The holes are so heavy that they may hop rather than move in bands, which the calculation assumes.", "The bands have a gap of 2.75 eV, against a gap of 2.75 eV without spin–orbit coupling.", "Within 0.3 eV of their top, the valence bands have maxima at a point near k = (0, 0, 0.06) (2 valleys), at a point near k = (0.5, 0, 0.33) (6 valleys, 0.08 eV lower), at a point near k = (0.33, 0.33, 0.19) (4 valleys, 0.13 eV lower), at L (3 valleys, 0.14 eV lower) and further off at other points. Here k is in the reciprocal axes of the conventional cell. Valleys with a barrier of under 15 meV between them count as one. Where two bands cross, the interpolation can make the crossing look like a valley.", "The sums count the calculated bands' states within 1.2 eV of the band edges, with BoltzTraP2's limit on the Fermi function's argument (fd._FD_XMAX) set to 60. For the second set, our script finds the mean squared velocity at each energy in bins of 0.005 meV, on up to eight randomly shifted k-meshes.", "BoltzTraP2 interpolated the bands from 277 k-points that symmetry leaves distinct, and misses further points near the edges by about 1 meV. The crystal's lattice planes lie up to 8.6 Å apart, so each k-point near a band edge was put on a line of 16 across the zone, at right angles to those planes. As a check, the sums were repeated with lines of half as many, with other random shifts. That changes the given tables of Seebeck coefficients and conductivities by 1% or less, with a coefficient's size taken as at least 86 μV/K and at most 500.", "The highest power factor is sought among the dopings of 10¹⁷ to 10²¹ per cm³ that give the coefficient the carriers' own sign, and leave the Fermi level within 0.5 eV of the gap. At 600 and 900 K it is still rising at one of those limits.", "The remaining notes are on the crystal's structure and ground state.", "The crystal's relaxation began in space group P3 with 21 atoms in the primitive cell, and ended within 0.03 Å of the higher symmetry of space group P-6."]}, "run_times": {"this_property": ["r²SCAN+SOC single point with band energies, 3 runs (21 atoms, 63 k-points): from 21 s (bands at 15 k-points) to 68 s (bands at 59 k-points) on 16 vCPUs (Intel Xeon), summing to 2.2 min.", "r²SCAN+SOC single point with band energies (21 atoms, 63 k-points, bands at 209 k-points): 6.4 min on 16 vCPUs (Intel Xeon).", "BoltzTraP2, band interpolation and Boltzmann transport, 2 runs (21 atoms, 40 bands): 85 s (156 irreducible k-points) and 87 s (277 irreducible k-points) on 4 vCPUs (AMD EPYC).", "BoltzTraP2, band interpolation and search for valleys (21 atoms, 40 bands, 74 irreducible k-points): 3 s on 4 vCPUs (Intel Xeon).", "Together these used 2.5 vCPU-hours."]}}